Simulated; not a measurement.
{"formula": "MoIr2Al8", "space_group": "Immm", "property": "Bader charges", "method": {"name": "r²SCAN, with Bader's analysis of the density", "program": "our DFT code", "known_error": "In our tests on over 100 crystals, our DFT code's and VASP's mean charges of an element differed by 0.01 e in the median, and by about 0.3 e at most, in perchlorates, where our DFT code's match a calculation with all the electrons."}, "notes": ["Sites are numbered by element in the order of the structure's list, and are given only where an element's atoms differ by 0.05 e or more.", "A Bader charge is not an oxidation state: in a salt it's usually smaller, and in an alloy it also counts how the atoms share the space.", "Our own script averages the atoms' charges, and gives any maximum of the density on a bond between two like atoms of a non-metal or metalloid to those atoms.", "Electrons between the atoms, as in an electride, count as an atom's unless the density has a maximum there.", "The values leave out spin–orbit coupling.", "The remaining notes are on the crystal's structure and ground state.", "r²SCAN can give a metal moments that are too large, or that the real one lacks, and can choose the wrong order."], "caution": "The crystal's structure or ground state is in some doubt; see the notes after the results.", "structure": {"cell": {"a": 4.043, "b": 7.453, "c": 11.008}, "sites": [["Mo", "2a", 0, 0, 0], ["Ir", "4i", 0, 0, 0.2987], ["Al", "4h", 0, 0.1876, 0.5], ["Al", "4j", 0.5, 0, 0.1501], ["Al", "8l", 0, 0.2801, 0.1598]], "relaxed_in": "r²SCAN", "starting_structure": "a calculated one from the Alexandria database"}, "values": {"mean_charges_e": {"Mo": -2.32, "Ir": -5.1, "Al": 1.57}, "charges_of_unlike_sites_e": {"Al1": 1.34, "Al2": 1.58, "Al3": 1.67}, "mean_basin_volumes_Å3": {"Mo": 26.7, "Ir": 37.4, "Al": 8.0}}, "ground_state": {"method": "r²SCAN", "program": "our DFT code", "energy_above_hull_meV_per_atom": 12, "magnetic_order": "ferromagnetic", "kind_of_order_is_decided_in_this_method": false}, "notes_on_the_results": {"notes": ["The remaining notes are on the crystal's structure and ground state.", "The magnetic order is undecided, since the lowest states are too close to rank with confidence."]}, "run_times": {"this_property": ["Our DFT code, r²SCAN single point with Bader charges (11 atoms, 576 k-points, spin-polarised): 35 s on 16 vCPUs (AMD EPYC)."]}}